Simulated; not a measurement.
{"material": "monolayer HfS₂ on Ru(10-11)", "family": "contacts to monolayer semiconductors", "design": {"channel": "HfS2", "contact": "Ru", "face": "(10-11)"}, "system": "monolayer HfS₂ on Ru(10-11)", "channel": "HfS₂", "contact": "Ru", "contact_structure": "hcp", "contact_face": "(10-11)", "method": "One unstrained sheet on a slab of the contact, relaxed in r²SCAN+rVV10 by our DFT code, with 0.1 eV of Gaussian smearing, from a structure that the learned potential PET-MAD had chosen and relaxed. The free sheet's HSE06 band edges, with spin–orbit shifts from r²SCAN in VASP, are placed by the electrostatic potential at the sheet's innermost atoms. The values are the cells' weighted mean.", "check_against_measurements": {"summary": "Against published spectra of 18 monolayers on clean conductors (such as those of Bruix et al.), hole barriers were 0.20 eV off (root mean square, and 0.64 at worst), and the change from one channel to another 0.13 eV off, while three monolayer transistors' electron barriers (Xing et al. and Liu et al.) were 0.16 to 0.63 eV under the calculated ones. The change from one contact to another is much less sure: in those spectra it was 0.23 eV off, no better than predicting no change (0.20), and in devices, mostly of thicker flakes that were calculated as one sheet, it was 0.34 eV off against 0.42, a gain that rests on one laboratory's series, with only 5 of 14 large calculated changes measured at half their size or more. One more measured contact gave no result, as its relaxation didn't settle. A later comparison, with one spectrum each of MoSSe, WSSe, PtTe₂, phosphorene, arsenene and PbI₂ (such as that of Sakano et al.), was worse: their hole barriers were 0.38 eV off (0.73 for phosphorene), and a change of channel 0.41 eV, against 0.73 for predicting none. Beyond those, only the dichalcogenides of Mo and W, PtSe₂, InSe and GaSe were compared. The other properties, the metallic compounds and most of the other contacts weren't.", "properties": {"electron barrier": {"bar": "missed, with an error of 0.23 eV in a change of contact in spectra, against 0.20 for predicting no change, though it met the bar in devices and, over all the spectra, for a change of channel", "least_change_taken_as_resolved": "0.45 eV"}, "hole barrier": {"bar": "missed, with an error of 0.23 eV in a change of contact in spectra, against 0.20 for predicting no change, though it met the bar in devices and, over all the spectra, for a change of channel", "least_change_taken_as_resolved": "0.45 eV"}}, "failed": {"a barrier's change between two contacts, against spectra": "an error in a change of 0.23 eV, against a bar of 0.40 and 0.20 for predicting no change, though it beat that against devices"}}, "limits": "This is an ideal, clean and static contact to an undoped sheet, unlike a metal that is evaporated straight onto one. The free sheet's edges are moved rigidly, which leaves out the contact's screening of the gap and the mixing of their states. Barriers read from transistors can be far lower. Only pure Fe, Co and Ni have spin, and no charge density wave is looked for, though a contact's free top layer can relax into one. The sheet can shift one thin slab's work function by up to about 0.3 eV.", "caution": "Some of these results are doubtful; see the notes after them.", "definitions": "The electron barrier is the sheet's conduction edge less the Fermi level, and the hole barrier the Fermi level less its valence edge. The spacing is between the two facing planes of atoms. The work of separation parts the two without letting either relax.", "free_sheet": {"structure": "1T", "lattice_A": [3.633, 3.633], "ionisation_energy_eV": 6.946, "electron_affinity_eV": 4.893}, "values": {"electron_barrier_eV": 0.478, "hole_barrier_eV": 1.575, "work_function_of_slab_underside_eV": 5.055, "vacuum_level_change_on_adding_sheet_eV": 0.031, "rigid_work_of_separation_J_per_m2": 1.809, "spacing_between_outer_planes_A": 1.905}, "cells": [{"contact_thickness": "10 planes", "contact_strains": [0.0186, -0.0195], "area_A2": 91.46, "weight": 0.5, "values": {"electron_barrier_eV": 0.478, "hole_barrier_eV": 1.575, "work_function_of_slab_underside_eV": 5.071, "vacuum_level_change_on_adding_sheet_eV": 0.01, "rigid_work_of_separation_J_per_m2": 1.816, "spacing_between_outer_planes_A": 1.907}, "largest_force_eV_per_A": 0.037, "structure_from_learned_potential": {"cell_A": [[0.0, 6.293, 0.0], [-14.533, 0.0, 0.0], [0.0, 0.0, 27.577]], "symbols": ["Hf", "S", "S", "Hf", "S", "S", "Hf", "S", "S", "Hf", "S", "S", "Hf", "S", "S", "Hf", "S", "S", "Hf", "S", "S", "Hf", "S", "S", "Ru", "Ru", "Ru", "Ru", "Ru", "Ru", "Ru", "Ru", "Ru", "Ru", "Ru", "Ru", "Ru", "Ru", "Ru", "Ru", "Ru", "Ru", "Ru", "Ru", "Ru", "Ru", "Ru", "Ru", "Ru", "Ru", "Ru", "Ru", "Ru", "Ru", "Ru", "Ru", "Ru", "Ru", "Ru", "Ru", "Ru", "Ru", "Ru", "Ru", "Ru", "Ru", "Ru", "Ru", "Ru", "Ru", "Ru", "Ru", "Ru", "Ru", "Ru", "Ru", "Ru", "Ru", "Ru", "Ru", "Ru", "Ru", "Ru", "Ru", "Ru", "Ru", "Ru", "Ru", "Ru", "Ru", "Ru", "Ru", "Ru", "Ru"], "positions_A": [[-16.646, 1.233, 19.136], [-16.694, 3.347, 20.577], [-15.012, 2.356, 17.524], [-18.5, 4.447, 19.173], [-18.595, 6.572, 20.485], [-16.689, 5.433, 17.64], [-13.056, 1.208, 18.705], [-12.953, 3.25, 20.295], [-11.263, 2.29, 17.278], [-14.877, 4.366, 19.122], [-14.722, 6.52, 20.412], [-13.283, 5.29, 17.347], [-9.369, 1.289, 18.602], [-9.32, 3.403, 19.91], [-7.421, 2.173, 17.068], [-11.317, 4.381, 18.752], [-11.162, 6.512, 20.095], [-9.738, 5.521, 17.133], [-5.756, 1.261, 18.818], [-6.022, 3.406, 20.106], [-3.808, 2.378, 17.669], [-7.597, 4.447, 18.236], [-7.649, 6.375, 19.955], [-5.438, 5.496, 17.29], [-12.442, 1.722, 15.42], [-6.135, 0.795, 15.539], [-10.334, 3.53, 15.507], [0.067, -0.054, 15.433], [-4.061, 2.613, 15.409], [-8.212, 5.288, 15.467], [-2.032, 4.461, 15.427], [-10.71, 6.085, 15.062], [-4.498, 5.162, 15.098], [-8.645, 1.58, 15.116], [-12.798, 4.302, 15.112], [-2.401, 0.694, 15.101], [-6.551, 3.375, 15.118], [-0.37, 2.498, 15.155], [-12.773, 0.066, 13.456], [-6.545, 5.46, 13.456], [-10.697, 1.864, 13.456], [-0.317, 4.561, 13.456], [-4.469, 0.965, 13.456], [-8.621, 3.662, 13.456], [-2.393, 2.763, 13.456], [-11.096, 4.422, 13.105], [-4.868, 3.523, 13.105], [-9.02, 6.22, 13.105], [-13.172, 2.624, 13.105], [-2.792, 5.321, 13.105], [-6.944, 1.725, 13.105], [-0.715, 0.826, 13.105], [-13.09, 4.627, 11.374], [-6.862, 3.728, 11.374], [-11.014, 0.132, 11.374], [-0.633, 2.829, 11.374], [-4.786, 5.526, 11.374], [-8.938, 1.93, 11.374], [-2.709, 1.031, 11.374], [-11.413, 2.69, 11.034], [-5.184, 1.791, 11.034], [-9.336, 4.488, 11.034], [-13.489, 0.892, 11.034], [-3.108, 3.589, 11.034], [-7.26, 6.286, 11.034], [-1.032, 5.387, 11.034], [-13.407, 2.895, 9.288], [-7.178, 1.996, 9.288], [-11.33, 4.693, 9.288], [-0.95, 1.097, 9.288], [-5.102, 3.794, 9.288], [-9.254, 0.198, 9.288], [-3.026, 5.592, 9.288], [-11.729, 0.958, 8.974], [-5.501, 0.059, 8.974], [-9.653, 2.756, 8.974], [-13.805, 5.453, 8.974], [-3.425, 1.857, 8.974], [-7.577, 4.554, 8.974], [-1.349, 3.655, 8.974], [-13.723, 1.163, 7.284], [-7.495, 0.264, 7.284], [-11.647, 2.961, 7.284], [-1.266, 5.658, 7.284], [-5.419, 2.062, 7.284], [-9.571, 4.759, 7.284], [-3.343, 3.86, 7.284], [-12.046, 5.519, 7.0], [-5.818, 4.62, 7.0], [-9.97, 1.024, 7.0], [-14.122, 3.721, 7.0], [-3.741, 0.125, 7.0], [-7.894, 2.822, 7.0], [-1.665, 1.923, 7.0]]}, "structure_after_dft": {"cell_A": [[0.0, 6.293, 0.0], [-14.533, 0.0, 0.0], [0.0, 0.0, 27.577]], "symbols": ["Hf", "S", "S", "Hf", "S", "S", "Hf", "S", "S", "Hf", "S", "S", "Hf", "S", "S", "Hf", "S", "S", "Hf", "S", "S", "Hf", "S", "S", "Ru", "Ru", "Ru", "Ru", "Ru", "Ru", "Ru", "Ru", "Ru", "Ru", "Ru", "Ru", "Ru", "Ru", "Ru", "Ru", "Ru", "Ru", "Ru", "Ru", "Ru", "Ru", "Ru", "Ru", "Ru", "Ru", "Ru", "Ru", "Ru", "Ru", "Ru", "Ru", "Ru", "Ru", "Ru", "Ru", "Ru", "Ru", "Ru", "Ru", "Ru", "Ru", "Ru", "Ru", "Ru", "Ru", "Ru", "Ru", "Ru", "Ru", "Ru", "Ru", "Ru", "Ru", "Ru", "Ru", "Ru", "Ru", "Ru", "Ru", "Ru", "Ru", "Ru", "Ru", "Ru", "Ru", "Ru", "Ru", "Ru", "Ru"], "positions_A": [[-16.726, 1.276, 19.144], [-16.765, 3.408, 20.519], [-15.163, 2.442, 17.484], [-18.593, 4.473, 19.09], [-18.652, 6.581, 20.447], [-16.762, 5.528, 17.583], [-13.131, 1.299, 18.467], [-13.004, 3.308, 20.15], [-11.183, 2.321, 17.245], [-14.946, 4.43, 19.107], [-14.742, 6.602, 20.297], [-13.37, 5.295, 17.289], [-9.459, 1.339, 18.866], [-9.409, 3.553, 19.927], [-7.556, 2.192, 17.134], [-11.345, 4.447, 18.601], [-11.335, 6.55, 20.056], [-9.673, 5.76, 17.183], [-5.821, 1.292, 18.795], [-6.066, 3.432, 20.088], [-3.872, 2.384, 17.637], [-7.644, 4.481, 18.222], [-7.657, 6.406, 20.02], [-5.507, 5.531, 17.258], [-12.471, 1.713, 15.463], [-6.174, 0.838, 15.522], [-10.341, 3.563, 15.461], [0.06, -0.015, 15.42], [-4.095, 2.646, 15.382], [-8.258, 5.32, 15.45], [-2.064, 4.49, 15.418], [-10.735, 6.113, 15.066], [-4.528, 5.194, 15.096], [-8.655, 1.603, 15.086], [-12.82, 4.3, 15.1], [-2.422, 0.723, 15.091], [-6.585, 3.415, 15.124], [-0.404, 2.53, 15.144], [-12.773, 0.066, 13.456], [-6.545, 5.46, 13.456], [-10.697, 1.864, 13.456], [-0.317, 4.561, 13.456], [-4.469, 0.965, 13.456], [-8.621, 3.662, 13.456], [-2.393, 2.763, 13.456], [-11.096, 4.422, 13.097], [-4.868, 3.523, 13.097], [-9.02, 6.22, 13.097], [-13.172, 2.624, 13.097], [-2.792, 5.321, 13.097], [-6.944, 1.725, 13.097], [-0.715, 0.826, 13.097], [-13.09, 4.627, 11.384], [-6.862, 3.728, 11.384], [-11.014, 0.132, 11.384], [-0.633, 2.829, 11.384], [-4.786, 5.526, 11.384], [-8.938, 1.93, 11.384], [-2.709, 1.031, 11.384], [-11.413, 2.69, 11.042], [-5.184, 1.791, 11.042], [-9.336, 4.488, 11.042], [-13.489, 0.892, 11.042], [-3.108, 3.589, 11.042], [-7.26, 6.286, 11.042], [-1.032, 5.387, 11.042], [-13.407, 2.895, 9.313], [-7.178, 1.996, 9.313], [-11.33, 4.693, 9.313], [-0.95, 1.097, 9.313], [-5.102, 3.794, 9.313], [-9.254, 0.198, 9.313], [-3.026, 5.592, 9.313], [-11.729, 0.958, 8.981], [-5.501, 0.059, 8.981], [-9.653, 2.756, 8.981], [-13.805, 5.453, 8.981], [-3.425, 1.857, 8.981], [-7.577, 4.554, 8.981], [-1.349, 3.655, 8.981], [-13.723, 1.163, 7.325], [-7.495, 0.264, 7.325], [-11.647, 2.961, 7.325], [-1.266, 5.658, 7.325], [-5.419, 2.062, 7.325], [-9.571, 4.759, 7.325], [-3.343, 3.86, 7.325], [-12.046, 5.519, 7.036], [-5.818, 4.62, 7.036], [-9.97, 1.024, 7.036], [-14.122, 3.721, 7.036], [-3.741, 0.125, 7.036], [-7.894, 2.822, 7.036], [-1.665, 1.923, 7.036]]}}, {"contact_thickness": "12 planes", "contact_strains": [0.0186, -0.0195], "area_A2": 91.46, "weight": 0.5, "values": {"electron_barrier_eV": 0.478, "hole_barrier_eV": 1.575, "work_function_of_slab_underside_eV": 5.039, "vacuum_level_change_on_adding_sheet_eV": 0.051, "rigid_work_of_separation_J_per_m2": 1.801, "spacing_between_outer_planes_A": 1.904}, "largest_force_eV_per_A": 0.022, "structure_from_learned_potential": {"cell_A": [[0.0, 6.293, 0.0], [-14.533, 0.0, 0.0], [0.0, 0.0, 29.633]], "symbols": ["Hf", "S", "S", "Hf", "S", "S", "Hf", "S", "S", "Hf", "S", "S", "Hf", "S", "S", "Hf", "S", "S", "Hf", "S", "S", "Hf", "S", "S", "Ru", "Ru", "Ru", "Ru", "Ru", "Ru", "Ru", "Ru", "Ru", "Ru", "Ru", "Ru", "Ru", "Ru", "Ru", "Ru", "Ru", "Ru", "Ru", "Ru", "Ru", "Ru", "Ru", "Ru", "Ru", "Ru", "Ru", "Ru", "Ru", "Ru", "Ru", "Ru", "Ru", "Ru", "Ru", "Ru", "Ru", "Ru", "Ru", "Ru", "Ru", "Ru", "Ru", "Ru", "Ru", "Ru", "Ru", "Ru", "Ru", "Ru", "Ru", "Ru", "Ru", "Ru", "Ru", "Ru", "Ru", "Ru", "Ru", "Ru", "Ru", "Ru", "Ru", "Ru", "Ru", "Ru", "Ru", "Ru", "Ru", "Ru", "Ru", "Ru", "Ru", "Ru", "Ru", "Ru", "Ru", "Ru", "Ru", "Ru", "Ru", "Ru", "Ru", "Ru"], "positions_A": [[-24.443, 3.957, 20.884], [-24.706, 6.104, 22.168], [-22.498, 5.074, 19.73], [-26.285, 7.14, 20.298], [-26.335, 9.066, 22.018], [-24.128, 8.193, 19.352], [-20.799, 3.93, 21.194], [-20.846, 6.045, 22.633], [-19.165, 5.052, 19.581], [-22.654, 7.146, 21.229], [-22.746, 9.269, 22.546], [-20.843, 8.132, 19.696], [-17.21, 3.904, 20.76], [-17.111, 5.943, 22.356], [-15.412, 4.984, 19.339], [-19.031, 7.062, 21.178], [-18.875, 9.216, 22.468], [-17.431, 7.983, 19.408], [-13.523, 3.978, 20.666], [-13.47, 6.092, 21.975], [-11.576, 4.866, 19.132], [-15.468, 7.07, 20.822], [-15.318, 9.206, 22.158], [-13.894, 8.209, 19.195], [-12.364, 1.694, 17.528], [-6.184, 0.864, 17.487], [-10.289, 3.493, 17.598], [0.047, -0.066, 17.568], [-4.084, 2.643, 17.495], [-8.214, 5.31, 17.469], [-2.061, 4.42, 17.48], [-10.704, 6.073, 17.18], [-4.522, 5.195, 17.215], [-8.651, 1.566, 17.16], [-12.798, 4.278, 17.177], [-2.418, 0.706, 17.172], [-6.553, 3.391, 17.162], [-0.33, 2.489, 17.123], [-12.773, 0.066, 15.518], [-6.545, 5.46, 15.518], [-10.697, 1.864, 15.518], [-0.317, 4.561, 15.518], [-4.469, 0.965, 15.518], [-8.621, 3.662, 15.518], [-2.393, 2.763, 15.518], [-11.096, 4.422, 15.167], [-4.868, 3.523, 15.167], [-9.02, 6.22, 15.167], [-13.172, 2.624, 15.167], [-2.792, 5.321, 15.167], [-6.944, 1.725, 15.167], [-0.715, 0.826, 15.167], [-13.09, 4.627, 13.431], [-6.862, 3.728, 13.431], [-11.014, 0.132, 13.431], [-0.633, 2.829, 13.431], [-4.786, 5.526, 13.431], [-8.938, 1.93, 13.431], [-2.709, 1.031, 13.431], [-11.413, 2.69, 13.087], [-5.184, 1.791, 13.087], [-9.336, 4.488, 13.087], [-13.489, 0.892, 13.087], [-3.108, 3.589, 13.087], [-7.26, 6.286, 13.087], [-1.032, 5.387, 13.087], [-13.407, 2.895, 11.384], [-7.178, 1.996, 11.384], [-11.33, 4.693, 11.384], [-0.95, 1.097, 11.384], [-5.102, 3.794, 11.384], [-9.254, 0.198, 11.384], [-3.026, 5.592, 11.384], [-11.729, 0.958, 11.036], [-5.501, 0.059, 11.036], [-9.653, 2.756, 11.036], [-13.805, 5.453, 11.036], [-3.425, 1.857, 11.036], [-7.577, 4.554, 11.036], [-1.349, 3.655, 11.036], [-13.723, 1.163, 9.286], [-7.495, 0.264, 9.286], [-11.647, 2.961, 9.286], [-1.266, 5.658, 9.286], [-5.419, 2.062, 9.286], [-9.571, 4.759, 9.286], [-3.343, 3.86, 9.286], [-12.046, 5.519, 8.975], [-5.818, 4.62, 8.975], [-9.97, 1.024, 8.975], [-14.122, 3.721, 8.975], [-3.741, 0.125, 8.975], [-7.894, 2.822, 8.975], [-1.665, 1.923, 8.975], [-14.04, 5.724, 7.286], [-7.811, 4.825, 7.286], [-11.964, 1.229, 7.286], [-1.583, 3.926, 7.286], [-5.735, 0.33, 7.286], [-9.888, 3.027, 7.286], [-3.659, 2.128, 7.286], [-12.362, 3.787, 7.0], [-6.134, 2.888, 7.0], [-10.286, 5.585, 7.0], [-14.439, 1.989, 7.0], [-4.058, 4.686, 7.0], [-8.21, 1.09, 7.0], [-1.982, 0.191, 7.0]]}, "structure_after_dft": {"cell_A": [[0.0, 6.293, 0.0], [-14.533, 0.0, 0.0], [0.0, 0.0, 29.633]], "symbols": ["Hf", "S", "S", "Hf", "S", "S", "Hf", "S", "S", "Hf", "S", "S", "Hf", "S", "S", "Hf", "S", "S", "Hf", "S", "S", "Hf", "S", "S", "Ru", "Ru", "Ru", "Ru", "Ru", "Ru", "Ru", "Ru", "Ru", "Ru", "Ru", "Ru", "Ru", "Ru", "Ru", "Ru", "Ru", "Ru", "Ru", "Ru", "Ru", "Ru", "Ru", "Ru", "Ru", "Ru", "Ru", "Ru", "Ru", "Ru", "Ru", "Ru", "Ru", "Ru", "Ru", "Ru", "Ru", "Ru", "Ru", "Ru", "Ru", "Ru", "Ru", "Ru", "Ru", "Ru", "Ru", "Ru", "Ru", "Ru", "Ru", "Ru", "Ru", "Ru", "Ru", "Ru", "Ru", "Ru", "Ru", "Ru", "Ru", "Ru", "Ru", "Ru", "Ru", "Ru", "Ru", "Ru", "Ru", "Ru", "Ru", "Ru", "Ru", "Ru", "Ru", "Ru", "Ru", "Ru", "Ru", "Ru", "Ru", "Ru", "Ru", "Ru"], "positions_A": [[-24.499, 4.015, 20.85], [-24.738, 6.148, 22.156], [-22.554, 5.111, 19.692], [-26.317, 7.186, 20.304], [-26.332, 9.125, 22.082], [-24.195, 8.243, 19.32], [-20.868, 3.997, 21.192], [-20.903, 6.128, 22.565], [-19.302, 5.156, 19.532], [-22.736, 7.198, 21.15], [-22.793, 9.305, 22.502], [-20.916, 8.252, 19.624], [-17.27, 4.02, 20.54], [-17.153, 6.029, 22.201], [-15.325, 5.019, 19.297], [-19.091, 7.154, 21.142], [-18.89, 9.316, 22.351], [-17.503, 8.017, 19.338], [-13.611, 4.042, 20.929], [-13.559, 6.263, 21.986], [-11.701, 4.909, 19.185], [-15.489, 7.154, 20.64], [-15.482, 9.251, 22.119], [-13.8, 8.471, 19.245], [-12.405, 1.718, 17.506], [-6.209, 0.888, 17.476], [-10.316, 3.533, 17.579], [0.043, -0.037, 17.507], [-4.092, 2.677, 17.477], [-8.243, 5.34, 17.437], [-2.085, 4.412, 17.519], [-10.734, 6.106, 17.174], [-4.555, 5.22, 17.191], [-8.678, 1.59, 17.149], [-12.803, 4.299, 17.136], [-2.437, 0.702, 17.154], [-6.573, 3.414, 17.144], [-0.351, 2.513, 17.12], [-12.773, 0.066, 15.504], [-6.545, 5.46, 15.504], [-10.697, 1.864, 15.504], [-0.317, 4.561, 15.504], [-4.469, 0.965, 15.504], [-8.621, 3.662, 15.504], [-2.393, 2.763, 15.504], [-11.096, 4.422, 15.16], [-4.868, 3.523, 15.16], [-9.02, 6.22, 15.16], [-13.172, 2.624, 15.16], [-2.792, 5.321, 15.16], [-6.944, 1.725, 15.16], [-0.715, 0.826, 15.16], [-13.09, 4.627, 13.436], [-6.862, 3.728, 13.436], [-11.014, 0.132, 13.436], [-0.633, 2.829, 13.436], [-4.786, 5.526, 13.436], [-8.938, 1.93, 13.436], [-2.709, 1.031, 13.436], [-11.413, 2.69, 13.089], [-5.184, 1.791, 13.089], [-9.336, 4.488, 13.089], [-13.489, 0.892, 13.089], [-3.108, 3.589, 13.089], [-7.26, 6.286, 13.089], [-1.032, 5.387, 13.089], [-13.407, 2.895, 11.397], [-7.178, 1.996, 11.397], [-11.33, 4.693, 11.397], [-0.95, 1.097, 11.397], [-5.102, 3.794, 11.397], [-9.254, 0.198, 11.397], [-3.026, 5.592, 11.397], [-11.729, 0.958, 11.05], [-5.501, 0.059, 11.05], [-9.653, 2.756, 11.05], [-13.805, 5.453, 11.05], [-3.425, 1.857, 11.05], [-7.577, 4.554, 11.05], [-1.349, 3.655, 11.05], [-13.723, 1.163, 9.314], [-7.495, 0.264, 9.314], [-11.647, 2.961, 9.314], [-1.266, 5.658, 9.314], [-5.419, 2.062, 9.314], [-9.571, 4.759, 9.314], [-3.343, 3.86, 9.314], [-12.046, 5.519, 8.989], [-5.818, 4.62, 8.989], [-9.97, 1.024, 8.989], [-14.122, 3.721, 8.989], [-3.741, 0.125, 8.989], [-7.894, 2.822, 8.989], [-1.665, 1.923, 8.989], [-14.04, 5.724, 7.332], [-7.811, 4.825, 7.332], [-11.964, 1.229, 7.332], [-1.583, 3.926, 7.332], [-5.735, 0.33, 7.332], [-9.888, 3.027, 7.332], [-3.659, 2.128, 7.332], [-12.362, 3.787, 7.04], [-6.134, 2.888, 7.04], [-10.286, 5.585, 7.04], [-14.439, 1.989, 7.04], [-4.058, 4.686, 7.04], [-8.21, 1.09, 7.04], [-1.982, 0.191, 7.04]]}}], "notes_on_the_results": {"notes": ["in the first cell, the atoms of the sheet's lowest plane lie from 1.69 to 2.19 Å over the contact's top plane, and the barriers are means over places that differ by up to 0.22 eV", "in the second cell, the atoms of the sheet's lowest plane lie from 1.68 to 2.19 Å over the contact's top plane, and the barriers are means over places that differ by up to 0.21 eV", "the sheet is chemically bound, by over 1 J/m², so mixed states may lie in its gap, and the barriers only say where the free sheet's edges would lie"]}, "run_times": ["starting structure from the learned potential PET-MAD, 2 runs (94 to 108 atoms): 103 to 122 s each on 16 vCPUs (AMD EPYC).", "r²SCAN+rVV10 relaxation in our DFT code (94 atoms): 927 s on 16 vCPUs (AMD EPYC).", "r²SCAN+rVV10 single point in our DFT code, 2 runs (94 to 108 atoms): 184 to 274 s each on 60 vCPUs (Intel Xeon).", "r²SCAN+rVV10 single points on the whole and its two parts in our DFT code (94 atoms): 265 s on 16 vCPUs (Intel Xeon).", "r²SCAN+rVV10 relaxation in our DFT code (108 atoms): 675 s on 60 vCPUs (AMD EPYC).", "r²SCAN+rVV10 single points on the whole and its two parts in our DFT code (108 atoms): 127 s on 60 vCPUs (AMD EPYC)."]}